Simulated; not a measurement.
{"material": "amorphous Hf₀.₆Si₀.₄O₂ on GaSb", "family": "amorphous insulators on silicon, germanium and other cubic channels", "design": {"channel": "GaSb", "host": "Hf", "guest": "Si", "share": 0.4, "nitrogen": 0}, "what": "one cell of amorphous Hf₀.₆Si₀.₄O₂", "formula": "Hf21O70Si14", "method": "Quenched from the melt with the learned potential PET-MAD, which also gave the vibrations, and relaxed with its cell in r²SCAN (our DFT code). The gap with vibrations is from one snapshot, so its difference from the gap at rest is noisy. A gap is at Γ. It passes over one filled level for every 20 anions, and up to as many empty ones that are spread over fewer than ten atoms. The optical permittivity is from r²SCAN in VASP.", "check_against_measurements": {"summary": "This method failed its check, against internal photoemission from one group on 12 channels and photoemission from seven groups on silicon. Between channels, a change in the insulator's conduction edge over the channel's valence edge was 0.68 eV off (root mean square), where 0.5 was allowed and predicting no change gives 0.70. A change of insulator was 0.69 eV off for electrons, against 0.64, and 0.87 for holes, against 0.92. Without silica, both were about twice as far off as predicting no change. Against internal photoemission, the conduction edges of insulators other than silica lay 0.5 eV too low on silicon, on average, and 0.5 eV too high on germanium. Barriers for holes were 0.7 eV too high on average, and Al₂O₃'s and HfO₂'s on silicon 0.9 to 2.3 eV too high. Nine of the alloy channels weren't compared, SiGe among them. The channel's gap, which the barrier for electrons subtracts, is unchecked, as are the density, the permittivity and the bonds.", "properties": {}}, "caveats": ["By our own rule, a cell is partly crystallised if its cations' strongest Bragg peak is over half a perfect crystal's. Glassy ones have 0.15 to 0.4 of it, and some lie between.", "The hybrid's gaps of these glasses can miss those of real films by about 2 eV either way. Silica's is 9.9 eV against a measured 8.9 (Afanas'ev and Stesmans, 2000)."], "quench_ps": 13.8, "partly_crystallised": false, "density_g_cm3": 5.82, "optical_permittivity_zz": 3.132, "gap_ev": {"r2scan": 4.897, "hse06": 6.076, "dielectric_dependent_pbe0": 7.546, "dielectric_dependent_pbe0_with_vibrations": 7.311}, "cations": {"Hf": {"anions_around": 5.81, "median_bond_angstrom": 2.072}, "Si": {"anions_around": 4.0, "median_bond_angstrom": 1.624}}, "largest_force_left_ev_angstrom": 0.029, "structure_from_learned_potential": {"lattice_angstrom": [[11.49, 0.0, 0.0], [0.0, 11.49, 0.0], [0.0, 0.0, 11.49]], "sites_fractional": [["O", 0.2058, 0.0344, 0.553], ["Hf", 0.3214, 0.7246, 0.1456], ["Hf", 0.7139, 0.5354, 0.3073], ["O", 0.9879, 0.7002, 0.325], ["Hf", 0.0859, 0.082, 0.4143], ["O", 0.9347, 0.1744, 0.9916], ["O", 0.7543, 0.1403, 0.7116], ["Hf", 0.5686, 0.0583, 0.104], ["O", 0.7407, 0.2699, 0.9128], ["O", 0.4482, 0.9365, 0.623], ["Hf", 0.1476, 0.1494, 0.6799], ["O", 0.9446, 0.114, 0.2995], ["O", 0.421, 0.7549, 0.468], ["Hf", 0.317, 0.0689, 0.9424], ["O", 0.8685, 0.8735, 0.9002], ["O", 0.8443, 0.756, 0.4839], ["O", 0.025, 0.3107, 0.167], ["O", 0.6726, 0.4894, 0.9382], ["O", 0.2712, 0.4088, 0.4708], ["Hf", 0.6978, 0.8782, 0.9197], ["O", 0.6886, 0.7024, 0.9342], ["O", 0.7903, 0.6947, 0.7127], ["Hf", 0.7787, 0.069, 0.3416], ["O", 0.6387, 0.2087, 0.1361], ["O", 0.2711, 0.1361, 0.7958], ["O", 0.1665, 0.3169, 0.6555], ["O", 0.0279, 0.6932, 0.6356], ["Si", 0.1842, 0.3758, 0.3633], ["O", 0.623, 0.4584, 0.1821], ["O", 0.7503, 0.6696, 0.1691], ["O", 0.0943, 0.4893, 0.3512], ["Si", 0.3718, 0.4848, 0.9932], ["Si", 0.2576, 0.4137, 0.6104], ["Si", 0.925, 0.8155, 0.3816], ["O", 0.0873, 0.8657, 0.8516], ["O", 0.1759, 0.0728, 0.2485], ["O", 0.9676, 0.3781, 0.8875], ["O", 0.5908, 0.4828, 0.6908], ["Si", 0.4877, 0.6897, 0.3666], ["O", 0.3296, 0.9573, 0.3614], ["Hf", 0.6652, 0.8158, 0.2318], ["O", 0.8814, 0.8827, 0.6712], ["O", 0.7974, 0.0103, 0.4936], ["O", 0.4892, 0.1117, 0.9494], ["O", 0.5012, 0.3057, 0.3415], ["O", 0.1279, 0.2518, 0.391], ["Si", 0.9399, 0.4187, 0.168], ["Hf", 0.3217, 0.8891, 0.5215], ["O", 0.02, 0.9132, 0.4171], ["O", 0.4486, 0.3689, 0.0448], ["Si", 0.297, 0.9972, 0.2299], ["Hf", 0.0732, 0.51, 0.9367], ["O", 0.0022, 0.1429, 0.5552], ["O", 0.1973, 0.6606, 0.2375], ["Si", 0.7891, 0.7898, 0.6081], ["Si", 0.6079, 0.306, 0.4337], ["O", 0.1738, 0.6821, 0.4593], ["Hf", 0.998, 0.9997, 0.9323], ["O", 0.3911, 0.5582, 0.1144], ["O", 0.7032, 0.2107, 0.395], ["Si", 0.8752, 0.2948, 0.9538], ["Si", 0.1102, 0.6306, 0.342], ["O", 0.8656, 0.4635, 0.2761], ["O", 0.0084, 0.086, 0.7716], ["O", 0.5392, 0.2794, 0.7906], ["Si", 0.1591, 0.6664, 0.5992], ["Hf", 0.0399, 0.1337, 0.146], ["O", 0.6686, 0.4344, 0.4321], ["O", 0.2701, 0.889, 0.1457], ["Hf", 0.7908, 0.5872, 0.0185], ["O", 0.4772, 0.7632, 0.2417], ["O", 0.5209, 0.7509, 0.7558], ["Hf", 0.6358, 0.1422, 0.8321], ["Hf", 0.4295, 0.4229, 0.2405], ["O", 0.3936, 0.069, 0.1521], ["Hf", 0.9566, 0.7411, 0.7875], ["Hf", 0.5868, 0.5979, 0.8154], ["Hf", 0.2388, 0.7814, 0.8397], ["O", 0.6367, 0.9921, 0.2615], ["O", 0.5597, 0.2862, 0.5649], ["O", 0.9674, 0.9855, 0.0985], ["O", 0.9128, 0.6185, 0.9051], ["Hf", 0.6256, 0.3498, 0.0422], ["O", 0.2364, 0.4554, 0.9653], ["O", 0.2674, 0.3752, 0.2494], ["Si", 0.5541, 0.8674, 0.6837], ["O", 0.657, 0.8382, 0.5912], ["O", 0.7016, 0.0463, 0.9722], ["O", 0.6125, 0.9552, 0.7832], ["O", 0.113, 0.644, 0.8361], ["Hf", 0.8776, 0.0561, 0.6382], ["O", 0.3353, 0.9151, 0.8818], ["O", 0.8311, 0.3815, 0.0693], ["O", 0.4414, 0.5441, 0.8866], ["O", 0.1507, 0.0833, 0.0052], ["O", 0.3824, 0.3936, 0.6691], ["O", 0.2093, 0.5429, 0.6429], ["O", 0.61, 0.8737, 0.0739], ["Si", 0.5193, 0.3614, 0.6775], ["O", 0.989, 0.5302, 0.0933], ["O", 0.6331, 0.6925, 0.3684], ["O", 0.2792, 0.7043, 0.9839], ["O", 0.4504, 0.5572, 0.3462], ["O", 0.2446, 0.7727, 0.6518], ["O", 0.8241, 0.872, 0.2946]]}, "structure_after_r2scan": {"lattice_angstrom": [[11.013, -0.135, 0.02], [-0.135, 11.445, 0.028], [0.02, 0.028, 11.911]], "sites_fractional": [["O", 0.2098, 0.0209, 0.5554], ["Hf", 0.2999, 0.7204, 0.1406], ["Hf", 0.7256, 0.5445, 0.3025], ["O", 0.9857, 0.6935, 0.3415], ["Hf", 0.101, 0.075, 0.412], ["O", 0.9481, 0.1861, 0.9803], ["O", 0.7597, 0.1584, 0.7085], ["Hf", 0.5762, 0.0584, 0.0951], ["O", 0.7436, 0.2771, 0.9104], ["O", 0.426, 0.9134, 0.6286], ["Hf", 0.1537, 0.1292, 0.6789], ["O", 0.9465, 0.106, 0.3024], ["O", 0.4201, 0.7587, 0.4507], ["Hf", 0.3167, 0.0499, 0.9497], ["O", 0.8564, 0.8825, 0.8829], ["O", 0.8326, 0.7497, 0.4885], ["O", 0.0303, 0.3067, 0.1697], ["O", 0.6868, 0.4938, 0.9398], ["O", 0.286, 0.3995, 0.476], ["Hf", 0.6769, 0.8772, 0.9064], ["O", 0.7023, 0.7061, 0.9414], ["O", 0.7764, 0.6893, 0.7166], ["Hf", 0.7741, 0.0686, 0.3478], ["O", 0.6508, 0.2091, 0.1333], ["O", 0.2675, 0.0825, 0.7978], ["O", 0.1919, 0.2949, 0.6596], ["O", 0.0103, 0.6967, 0.6344], ["Si", 0.1899, 0.3757, 0.3747], ["O", 0.6339, 0.4646, 0.1795], ["O", 0.7632, 0.6773, 0.1668], ["O", 0.099, 0.4901, 0.3795], ["Si", 0.3827, 0.4874, 0.9876], ["Si", 0.2622, 0.4088, 0.6092], ["Si", 0.9209, 0.811, 0.3917], ["O", 0.0891, 0.8669, 0.8524], ["O", 0.1738, 0.0801, 0.241], ["O", 0.9743, 0.4004, 0.8895], ["O", 0.6147, 0.4831, 0.6984], ["Si", 0.4831, 0.6942, 0.3498], ["O", 0.2981, 0.9571, 0.364], ["Hf", 0.6681, 0.8194, 0.2198], ["O", 0.8717, 0.8806, 0.6669], ["O", 0.7817, 0.0106, 0.4967], ["O", 0.4839, 0.1232, 0.9543], ["O", 0.5004, 0.313, 0.334], ["O", 0.1332, 0.2481, 0.3967], ["Si", 0.9506, 0.4187, 0.1622], ["Hf", 0.3012, 0.8658, 0.518], ["O", 0.0232, 0.9072, 0.4252], ["O", 0.4567, 0.3746, 0.0435], ["Si", 0.2868, 0.9893, 0.2305], ["Hf", 0.092, 0.5327, 0.9371], ["O", 0.0093, 0.1291, 0.5529], ["O", 0.2082, 0.6588, 0.2646], ["Si", 0.7793, 0.7824, 0.6096], ["Si", 0.6072, 0.3149, 0.4279], ["O", 0.1748, 0.6933, 0.4802], ["Hf", 0.9876, 0.0073, 0.9289], ["O", 0.3874, 0.5646, 0.104], ["O", 0.7008, 0.2141, 0.3953], ["Si", 0.8845, 0.3056, 0.9478], ["Si", 0.1146, 0.6308, 0.3658], ["O", 0.8757, 0.4653, 0.2664], ["O", 0.0021, 0.0799, 0.7676], ["O", 0.53, 0.2767, 0.7722], ["Si", 0.1477, 0.6583, 0.6182], ["Hf", 0.0305, 0.1299, 0.1457], ["O", 0.676, 0.4427, 0.4224], ["O", 0.2416, 0.8792, 0.1571], ["Hf", 0.8059, 0.5952, 0.0253], ["O", 0.4677, 0.7656, 0.2288], ["O", 0.5431, 0.7701, 0.7872], ["Hf", 0.6356, 0.1513, 0.8236], ["Hf", 0.4317, 0.4272, 0.2311], ["O", 0.3953, 0.0477, 0.1518], ["Hf", 0.952, 0.7502, 0.7856], ["Hf", 0.6135, 0.6006, 0.8174], ["Hf", 0.2383, 0.7762, 0.8479], ["O", 0.6404, 0.9939, 0.2503], ["O", 0.5541, 0.3033, 0.555], ["O", 0.9351, 0.9955, 0.0877], ["O", 0.933, 0.6459, 0.9204], ["Hf", 0.6394, 0.3518, 0.0461], ["O", 0.2465, 0.4479, 0.9536], ["O", 0.2629, 0.3848, 0.2565], ["Si", 0.5465, 0.8716, 0.6879], ["O", 0.6423, 0.8283, 0.5945], ["O", 0.6977, 0.047, 0.9571], ["O", 0.6054, 0.9755, 0.7676], ["O", 0.1194, 0.6398, 0.8045], ["Hf", 0.8705, 0.0568, 0.6338], ["O", 0.3504, 0.8842, 0.9286], ["O", 0.8396, 0.3808, 0.0669], ["O", 0.4522, 0.5585, 0.8883], ["O", 0.1476, 0.071, 0.0113], ["O", 0.3916, 0.4268, 0.6683], ["O", 0.1824, 0.5239, 0.6304], ["O", 0.6113, 0.876, 0.0664], ["Si", 0.5259, 0.3717, 0.6712], ["O", 0.0029, 0.5324, 0.0923], ["O", 0.6336, 0.7007, 0.3522], ["O", 0.2114, 0.6847, 0.9946], ["O", 0.4497, 0.5588, 0.3344], ["O", 0.2456, 0.7606, 0.666], ["O", 0.8246, 0.8698, 0.3038]]}, "run_times": ["r²SCAN and HSE06 on the channel's crystal in our DFT code (8 atoms): 64 s on 16 vCPUs (AMD EPYC).", "melt, quench and vibrations of the glass with PET-MAD, 6 runs (105 atoms): 1,187 to 1,259 s each on 4 vCPUs (Intel Xeon).", "r²SCAN relaxation of the glass in our DFT code, 6 runs (105 atoms): 178 to 429 s each on 16 vCPUs (AMD EPYC, Intel Xeon).", "levels of the glass in our DFT code, once with HSE06 and twice with dielectric-dependent PBE0, 6 runs (105 atoms): 356 to 573 s each on 16 vCPUs (AMD EPYC, Intel Xeon).", "melt and quench of the insulator on the channel with PET-MAD, 10 runs (259 atoms): 1,084 to 1,282 s each on 16 vCPUs (AMD EPYC).", "r²SCAN relaxation of the stack in our DFT code, 10 runs (259 atoms): 357 to 1,014 s each on 16 vCPUs (AMD EPYC, Intel Xeon)."]}